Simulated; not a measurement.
{"formula": "Cr4Ir5Zn", "space_group": "P4/mmm", "property": "magnetocrystalline anisotropy and orbital moments", "method": {"name": "r²SCAN with spin–orbit coupling, in the projected form, by second variation, summed by tetrahedra", "program": "dft", "known_error": "On 20 ferromagnetic metals in our tests, given their measured structures and orders, it had the measured easy direction for 16 and the anisotropy constant within a factor of two for 10, but another order can reverse its sign. r²SCAN has no unique form for spins that can tilt. On 60 random magnets with small cells, in the DFT code but with smearing, older PAW data and coarser k-meshes, the spin–orbit part in its multicollinear form, which we trust less, differed from the projected form's by a median of 21%, and had the other sign for 6. In the projected form, second variation came within 10% of self-consistent runs for 56 of the 58 of those that had both."}, "notes": ["With so heavy an element, second variation can be a third off a self-consistent result.", "The anisotropy is for 0 K, and includes the dipolar energy. We haven't tested the orbital moments against measurements.", "The remaining notes are on the crystal's structure and ground state.", "r²SCAN puts the magnetic metals Cr, Fe and Co too low in energy beside many of their compounds, so one that has been made can seem unstable, most of all where that element is among its competing phases.", "r²SCAN can give a metal moments that are too large, or that the real one lacks, and can choose the wrong order.", "r²SCAN's large moments on Cr made several metals' volumes over 5% too large in our tests."], "values": {"anisotropy_constant_MJ_per_m3": -15.6, "anisotropy_energy_meV_per_magnetic_atom": -3.3, "easy_plane_at_right_angles_to": "c", "direction_is_clear_of_the_k_point_error": true, "orbital_moments_μB": {"spins along c": {"Cr1": 0.024, "Cr2": 0.033}, "spins along a": {"Cr1": 0.047, "Cr2": 0.063}}}, "structure": {"cell": {"a": 2.736, "c": 18.165}, "sites": [["Cr", "2g", 0, 0, 0.1006], ["Cr", "2g", 0, 0, 0.3029], ["Ir", "1c", 0.5, 0.5, 0], ["Ir", "2h", 0.5, 0.5, 0.2013], ["Ir", "2h", 0.5, 0.5, 0.3987], ["Zn", "1b", 0, 0, 0.5]], "relaxed_in": "r²SCAN", "starting_structure": "a calculated one from the Alexandria database"}, "ground_state": {"method": "r²SCAN", "program": "dft", "energy_above_hull_meV_per_atom": 17, "magnetic_order": "antiferromagnetic"}, "notes_on_the_results": {"notes": ["In the calculated order, spins are opposed in all of the Cr1–Cr1 pairs at 2.74 Å and in all of the Cr2–Cr2 pairs at 2.74 Å. An element's sites are numbered as they come in the structure. The real crystal's pattern can be another.", "Spin–orbit coupling is added to the collinear state by second variation. In r²SCAN the spin moments within atomic spheres are Cr1 ±2.64, Cr2 ±2.45 μB.", "The spins lie in the plane at right angles to c. Along c they cost 3.31 meV per magnetic atom more, so K = −15.60 MJ/m³, to within about 0.53 from the k-points and how they are summed.", "In meV per magnetic atom, the energy along a less that along c is made of −3.13 from spin–orbit coupling in second variation with smearing, −0.23 from removing the smearing and +0.04 from the dipolar fields between the atoms (without a sample's shape). Half the change in each element's spin–orbit energy is Cr +0.22, Ir −3.16, Zn −0.01. That splits what two elements cause together equally between them, and would add up to the first part if second order were exact.", "Orbital moments are means over a site's atoms, projected on orthogonalised (Löwdin) atomic orbitals, in second variation, and positive where parallel to the atom's spin.", "The dipolar part is summed over the spin density of the run without spin–orbit coupling. It leaves out each atom's field on itself, taking an atom to be all the points that lie nearest to it.", "In its projected form, r²SCAN sees the spin density only along the direction that is being tested, so a tilt of the spins away from that direction has no exchange field.", "The finest k-mesh has 1,352 points. The directions' energies are summed on it by tetrahedra, which have no smearing but converge more slowly with the k-mesh. The density, the spin and orbital moments and the elements' shares have a Gaussian smearing of 0.1 eV. The PAW data and the cutoff, of 627 eV, are the defaults of the DFT code."]}, "run_times": {"this_property": ["r²SCAN single point (20 atoms, 169 k-points, spin-polarised): 62 s on 8 vCPUs (Intel Xeon).", "NumPy and SciPy, dipolar sum over the spin density: 19 s on 8 vCPUs (Intel Xeon).", "r²SCAN single point with force-theorem magnetic anisotropy, continued from the converged state, 2 runs (20 atoms, 169 k-points, spin-polarised): 4.1 min and 11 min (1,352-point k-mesh for the non-self-consistent bands) on 8 vCPUs (Intel Xeon).", "Together these used 2.2 vCPU-hours."]}}